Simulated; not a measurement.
{"material": "amorphous Ge₄₆Si₁₇Se₂₇Te₁₀", "nominal_atomic_percent": {"Ge": 46.0, "Se": 27.0, "Si": 17.0, "Te": 10.0}, "how_its_cells_were_made": "A learned potential (a NEP) cooled 6 melts of about 100 atoms (starting temperature 1200 K) at 0.7 K/ps, under 0.3 GPa, and another, PET-MAD, annealed them. VASP, in r²SCAN+rVV10 without spin, then relaxed each glass's atoms and volume at 0 K. The melts were cooled under a load, which was chosen to bring six trial glasses near their measured densities. So fast a quench leaves more disorder than a real glass has, and the composition may really crystallise or unmix.", "cells": 6, "density": {"method": "The volume that VASP's r²SCAN+rVV10 gave after the learned potential's quench.", "known_error": "It was about 4% under the measured density in 32 chalcogenide glasses and films.", "g_per_cm3": 4.56}, "thermal_conductivity": {"method": "Calculated by the harmonic theory of Allen and Feldman, in r²SCAN+rVV10 without spin, by our plane-wave PAW DFT code. That relaxed each cell's atoms again at its volume, to 0.003 eV/Å, and found its force constants by perturbation theory, at 300 eV and Γ. They were interpolated to 4×4×4 wavevectors, with the long-ranged forces of the Born charges. Those forces are left out in cells 3 and 4, where the filled and empty levels at that k-point, which may be a defect's, lie within 0.5 eV, and the levels there are smeared by 0.05 eV. A mode's diffusivity sums its couplings to the others by the heat flux, and we gave that sum's delta function a Gaussian's standard deviation of 0.49 to 0.51 meV, which is four spacings of the lower half of the modes. The modes have Bose–Einstein statistics, and the structure is frozen at every temperature. Anharmonicity, the long free paths of sound waves, any electrons' heat and a film's interfaces are left out.", "known_error": "It usually reads low, and it failed its check on changes. For about 35 chalcogenide glasses and films at room temperature, it gave a median of about 0.75 of the measured value, and 0.6 to 1.15 for eight in ten. Most bulk selenides read about 0.7, as did Ge₂Sb₂Te₅, the best-measured film, while one laboratory's films and two Te-rich glasses mostly read high. It followed the changes among bulk Ge–Ga–Se glasses, but among like tellurides it did worse than assuming none. Other temperatures are unchecked, and many such glasses soften or crystallise below 600 K.", "numerical_tests": "In tests on about ten chalcogenide cells, another k-point moved the value at 300 K by up to 4%, and the recommended 500 eV by about 1% at most. Leaving out the Born charges' forces lowered it by 2 to 6%. VASP's force constants, with our own sum, gave 7% more in one cell. Twice the atoms moved GeSe₂'s by −1 ± 3%.", "at_300_k_w_per_m_k": 0.21, "its_standard_error_over_the_cells": 0.004, "by_cell_at_300_k_w_per_m_k": {"1": 0.202, "2": 0.201, "3": 0.223, "4": 0.207, "5": 0.208, "6": 0.221}, "thermal_diffusivity_at_300_k_mm2_per_s": 0.145, "by_temperature_w_per_m_k": {"100 K": 0.183, "150 K": 0.198, "200 K": 0.205, "250 K": 0.209, "300 K": 0.21, "400 K": 0.213, "500 K": 0.213, "600 K": 0.214}}, "minimum_thermal_conductivity": {"method": "Cahill and Pohl's formula, for comparison, with the speeds of sound from Voigt's averages of VASP's r²SCAN+rVV10 elastic constants. For those a learned potential proposed how the ions follow a strain.", "known_error": "It reads high. For about 35 chalcogenides, the value at 300 K was a median 1.3 times the measured one, and 1.1 to 2.1 for eight in ten. Such cells' Young's moduli average about 14% under the measured ones, so the speeds are probably a little low.", "longitudinal_and_transverse_speeds_km_per_s": [3.43, 1.97], "at_300_k_w_per_m_k": 0.45, "at_high_temperature_w_per_m_k": 0.46}, "thermodynamics": {"method": "Our harmonic sums over the same r²SCAN+rVV10 modes of our DFT code, at constant volume.", "known_error": "They weren't checked against measurements. They leave out anharmonicity, expansion, the glass transition and the configurational entropy.", "heat_capacity_j_per_g_k": {"100 K": 0.214, "150 K": 0.264, "200 K": 0.292, "250 K": 0.309, "300 K": 0.318, "400 K": 0.329, "500 K": 0.335, "600 K": 0.338}, "vibrational_entropy_at_300_k_j_per_k_and_mole_of_atoms": 35.9, "zero_point_energy_mev_per_atom": 33.1}, "vibrations": {"method": "Our sums over the same harmonic r²SCAN+rVV10 modes and Allen–Feldman diffusivities of our DFT code, with the cells pooled. A participation ratio is 1 where all atoms share a mode's energy equally.", "known_error": "They weren't checked against measurements. In four cells of various glasses, VASP's wavenumbers agreed within about 5 cm⁻¹ (root mean square). So small a cell describes the lowest band poorly, and overstates a localised mode's participation ratio.", "columns": ["per cent of the modes", "their mean diffusivity in mm²/s", "per cent of the conductivity at 300 K", "their mean participation ratio at Γ", "per cent of the infrared intensity at Γ, by the Born charges of cells 1, 2, 5 and 6"], "by_wavenumber_per_cm": {"0 to 50": [8.9, 0.41, 27.1, 0.29, 3.1], "50 to 100": [25.4, 0.23, 43.1, 0.43, 8.4], "100 to 150": [15.7, 0.139, 15.9, 0.38, 11.0], "150 to 200": [12.2, 0.092, 7.9, 0.26, 15.3], "200 to 250": [12.9, 0.045, 3.9, 0.19, 14.0], "250 to 300": [9.4, 0.023, 1.4, 0.13, 8.4], "300 to 350": [3.0, 0.005, 0.1, 0.04, 8.1], "350 to 400": [6.8, 0.012, 0.5, 0.05, 16.9], "400 to 450": [4.1, 0.008, 0.2, 0.04, 11.7], "450 to 500": [1.3, 0.002, 0.0, 0.03, 2.8], "500 to 550": [0.4, 0.0, 0.0, 0.02, 0.5]}}, "dielectric_response": {"method": "Perturbation theory in r²SCAN+rVV10 by our DFT code, on one shifted k-point, with the ions' part from the harmonic modes at Γ. One soft mode can dominate that part in a cell, so these are medians over cells 1, 2, 5 and 6.", "known_error": "These weren't checked against measurements, and defect levels in a quenched cell's gap can inflate them. In 99 chalcogenide cells the electronic constant was a median 6% above that of a method in VASP, and the static one 9%. In cells 1, 2, 5 and 6, the program warned that the k-points may be too few for this response.", "electronic_dielectric_constant": 13.5, "static_dielectric_constant": 22.0, "mean_born_charges_e": {"Ge": 0.94, "Se": -1.89, "Si": 1.31, "Te": -1.32}}, "run_times": ["r²SCAN+rVV10 relaxation, perturbation theory with a field and Allen–Feldman sums in our DFT code, 4 runs (100 atoms): 783 to 914 s each on 16 vCPUs (AMD EPYC).", "r²SCAN+rVV10 relaxation, perturbation theory and Allen–Feldman sums in our DFT code, 2 runs (100 atoms): 706 to 768 s each on 16 vCPUs (AMD EPYC)."]}